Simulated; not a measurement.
{"fragment": "N2O", "formula": "N2O", "covered_by": "(EtCp)*, 4 in the cell, or 2.3 a nm²", "abbreviations": {"EtCp": "ethylcyclopentadienyl, C7H9"}, "face": "Mo(110)", "about": "Part of a network of reactions for the thermal atomic layer deposition of Mo on itself. The slab was cut from the crystal at rev-vdW-DF2's lattice (a = 3.149 Å), and is 6.7 Å thick, with its lowest 50% of atoms held. In rev-vdW-DF2's tests of this slab with Cl, CO and an adatom, a finer k-mesh than the energies' moved an energy of adsorption by up to 0.03 eV (1.5%), a wider cell (where the site was the same) by 0.02 eV (0.8%), and more held layers by 0.02 eV (0.9%), where the percentages are of those energies' mean size. ", "method": "Plane-wave PAW DFT in our DFT code. rev-vdW-DF2 made the structures and vibrations, from starts that learned potentials proposed, and r²SCAN+rVV10, optB88-vdW and RPBE are single points on those structures. optB88-vdW is close kin to rev-vdW-DF2, so their agreement shows little. RPBE has no dispersion, so it binds large fragments too weakly, to the slab and to each other. A star marks what is adsorbed. Energies are electronic, with no zero-point energy unless they say so. PET-MAD ran with D3 dispersion. The slab is Mo100, with its lowest 50 atoms held, in a cell of 1.75 nm² by 25 Å, with a dipole correction. Its k-mesh is 2×2 shifted for structures and 3×3 for energies, which are extrapolated from a Gaussian smearing of 0.2 eV. Each energy had a search for lower electronic states. rev-vdW-DF2's also tested for a magnet, and the other methods have spin only where it found one. In a bond or a structure the slab's atoms are marked (s) and the layer's (l), and z is from the slab's highest atom under the layer alone. Atoms count as bonded within 1.22 times the sum of their covalent radii plus 0.1 Å, and hollows of different stacking aren't told apart. Wavenumbers are with the slab held still, so by the reduced mass the stretch of a bond to one of its atoms is too low, by up to about half where that atom is much the lighter. The layer is held still too, so the stretch of a heavy atom's bond to one of its light atoms can be several times too low. The layer's copies are spectators, and whatever the equation names is added to them. Every structure has that same count, which stay whole on the slab but are arranged anew, and its energy is taken against the layer alone, as its own search arranged it, which needn't be the lowest way. What is added can squeeze the spectators into the rest of a small cell, which can cost more than on a wide face at this coverage. Only a metal atom that is added, bare or in a complex, may bond to spectators, and not if one of its ligands is their like. Any other bond to one counts as another species, and so as another step. Whether such a layer would form, or last at a process's temperature, isn't tested here.", "the_layer_alone_in_rev-vdW-DF2": {"copies_by_their_bonds": {"C to 1 Mo; C to 2 Mo (×4)": 3, "C to 1 Mo (×2); C to 2 Mo; C to 3 Mo (×2)": 1}}, "known_errors": ["Against 9 binding energies of H, O and small molecules on Ru, Rh and Ir, derived from measurements, the mean absolute error was 0.33 eV (29% of the mean size) in rev-vdW-DF2, 0.49 (43%) in r²SCAN+rVV10, 0.33 (29%) in optB88-vdW and 0.29 (25%) in RPBE. In rev-vdW-DF2, all of them were too strong. RPBE's error is mostly that of NH₃ and two alkanes, which it binds too weakly or not at all. In rev-vdW-DF2, 7 differences between them of over 0.2 eV (0.61 on average) were 25% off, and 100% had the right sign. So rev-vdW-DF2 missed our pass mark (0.2 eV and 25%, with differences under 50% off and 85% right in sign). Trends between faces are barely tested. No measured case had a halogen, a precursor or a large ligand, or was on Mo or a compound.", "That check is of clean faces. Among spectators only two values were checked, water's binding among O on Ru and CO's barrier to burning among O on Rh (with 0.44 of a layer, against the measured 0.5), and the mean absolute error was 0.18 eV (20% of the mean size) in rev-vdW-DF2, 0.33 (37%) in r²SCAN+rVV10, 0.18 (21%) in optB88-vdW and 0.27 (30%) in RPBE. These are too few for a pass.", "A lower arrangement may exist. A fragment that is no step's reactant has seldom had such a start.", "Of 161 random states and tops on covered faces, a search twice as long from another seed found one lower by over 0.1 eV for 29 (18%), by 1.12 eV at most, and only a higher one for 25. It found one for 1 of the 2 that had none.", "In 14 random cases with no spin in the narrower cells, VASP's r²SCAN+rVV10 gave the saddles' heights over their two ends within 0.008 eV of this program's on average (1.0% of their mean size), and 0.04 eV at worst."], "search": "The learned potential PET-MAD relaxed 56 starts, and then 48 changes to the lowest. The starts brought the free molecule down onto the layer or into a hole in it, or took its poses from the clean face, so a lower form may lie behind a barrier. Some were set aside, as it broke up (8 starts); it bonded to a spectator (1 start). Another learned potential relaxed the lowest again. DFT relaxed 5 of the proposed structures. The given state is from one that was taken from the path of a step.", "reaction": "N2O(g) → N2O*", "its_energy_eV": {"covered": {"rev-vdW-DF2": -3.17, "r²SCAN+rVV10": -3.45, "optB88-vdW": -3.27, "RPBE": -1.7, "range": "1.75 eV, 60% of their mean size (0.28 eV without RPBE)", "signs": "agree"}}, "entrance": "PET-MAD pressed the molecule through the layer onto the slab and lifted it off in several ways, and DFT relaxed only the highest point of the lowest one or two, with the height of its centre held and springs that keep its bonds from stretching far, which can raise it. A point whose layer then moved by over 0.8 Å is passed over, so the easiest way in may be lower. It lay 6.6 Å from the slab, and at -0.07 eV against the free molecule in rev-vdW-DF2. So no clear barrier over the gas was seen, but the potential may hide one further in. The layer moved by up to 0.3 Å in that relaxation, so a point further in may lie higher.", "in_rev-vdW-DF2": {"bonded": "N to 3 Mo; N to 1 Mo; O to 1 Mo", "bonds_to_the_slab_Å": {"N1–Mo(s)": [2.04, 2.09, 2.18], "N2–Mo(s)": [2.21], "O3–Mo(s)": [2.01]}, "own_bonds_Å": {"N1–N2": 1.35, "N2–O3": 1.47}, "bader_charge_e": -1.69, "bader_charges_e": {"N1": -0.82, "N2": -0.14, "O3": -0.73}, "work_function_eV": {"the_layer_alone": 3.34, "with_it": 3.63}, "wavenumbers_cm-1": "177 228 318 391 433 480 584 701 998", "to_the_nearest_spectators_Å": ["N2–H(l) 2.38", "O3–H(l) 2.39", "O3–H(l) 2.86"], "structure_Å": "N1 0.00 0.00 1.19; N2 0.19 -1.12 1.91; O3 1.63 -1.40 1.88; Mo(s) -0.52 -1.66 -0.12; Mo(s) -1.52 0.89 0.08; Mo(s) 1.27 0.85 -0.15; Mo(s) 2.26 -1.78 0.01; H(l) -1.62 -2.41 2.78; H(l) 3.39 0.05 2.59; H(l) 3.82 -2.58 3.30"}, "notes": ["On the clean face it relaxed to N2* + O*.", "Some of the clean face's values are from a cell of another width."], "doubts": ["Some of these results are doubtful; see the notes after them."], "notes_on_the_results": {"doubts": ["In rev-vdW-DF2 3 of 5 starts of N2O* didn't stay as they were. The lowest of those became N2* + O*, 1.79 eV below the given state, which may be short-lived.", "On PET-MAD 8 of 56 starts of N2O* broke up, so it may split where it reaches the slab, as most of those starts put it in a ready hole in the layer. Its state is only the lowest that stayed whole."]}, "run_times": ["a search for a fragment's layers with the learned potential PET-MAD (244 atoms): 8,285 s on 16 vCPUs (AMD EPYC).", "anneals by molecular dynamics, and relaxations with a learned potential, and not DFT (164 atoms): 132 s on one shared H100.", "relaxations with a learned potential, and not DFT, 2 runs (164 to 167 atoms): 2 s each on one shared H100.", "rev-vdW-DF2 relaxation of a slab in our DFT code, 10 runs (164 to 167 atoms): 252 to 1,926 s each on 16 vCPUs (AMD EPYC, Intel Xeon).", "a run of our DFT code that needed more memory, 3 runs (164 to 167 atoms): 243 to 347 s each on 16 vCPUs (AMD EPYC).", "rev-vdW-DF2 single point on a slab in our DFT code, with a search for lower electronic states, 3 runs (164 to 167 atoms): 294 to 441 s each on 32 vCPUs (AMD EPYC, Intel Xeon).", "a search for a fragment's poses with the learned potential PET-MAD (103 atoms): 1,418 s on 16 vCPUs (Intel Xeon).", "a search for a fragment's poses among spectators with the learned potential PET-MAD (167 atoms): 2,261 s on 16 vCPUs (AMD EPYC).", "rev-vdW-DF2 single point on a slab in our DFT code, with a search for lower electronic states, 3 runs (164 atoms): 187 to 1,869 s each on 16 vCPUs (Intel Xeon).", "r²SCAN+rVV10 single point on a slab in our DFT code, with a search for lower electronic states, 4 runs (164 to 167 atoms): 360 to 1,325 s each on 16 vCPUs (AMD EPYC, Intel Xeon).", "optB88-vdW single point on a slab in our DFT code, with a search for lower electronic states, 4 runs (164 to 167 atoms): 128 to 147 s each on 16 vCPUs (AMD EPYC).", "RPBE single point on a slab in our DFT code, with a search for lower electronic states, 4 runs (164 to 167 atoms): 92 to 348 s each on 16 vCPUs (AMD EPYC, Intel Xeon).", "rev-vdW-DF2 force constants of an adsorbate by finite differences in our DFT code (167 atoms): 684 s on 16 vCPUs (AMD EPYC).", "rev-vdW-DF2 relaxation with a molecule's height held in our DFT code, with the learned potential PET-MAD choosing the steps, 2 runs (167 atoms): 320 to 352 s each on 16 vCPUs (Intel Xeon)."]}